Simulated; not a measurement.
{"formula": "BaS4O13", "space_group": "C2/c", "property": "relaxed structure and formation energy", "method": {"name": "r²SCAN", "program": "dft", "known_error": "On oxides and halides in our tests, it missed measured formation enthalpies by 0.07 eV per atom and volumes by 1% on average. Its competing phases and elements may have used any of our builds. Put on one zero, their energies agreed within 0.13 meV per atom in nine of ten, but about one magnetic run in fifty ended in another state."}, "notes": ["A learned potential took the relaxation's first steps, and DFT finished it. No distortion of lower symmetry was looked for, except any that an order of spins or orbitals brings, so the crystal may be unstable against one.", "The hull is built from a list of measured and predicted phases of these elements, in the same method. Most of those were relaxed by a learned potential and then loosely by DFT, which in a few left the potential's cell as it was.", "A label such as S1 counts that element's sites, in the structure's order.", "The formation energy is relative to bcc Ba, orthorhombic S₈ and O₂ molecules.", "Our list of phases has no other structure of this formula, so none was compared.", "The gap in r²SCAN is typically 20 to 30% too narrow, by our tests."], "structure": {"cell": {"a": 9.312, "b": 11.847, "c": 9.63, "beta": 98.3}, "sites": [["Ba", "4e", 0, 0.1968, 0.25], ["S", "8f", 0.0964, 0.3274, 0.8821], ["S", "8f", 0.243, 0.0446, 0.5755], ["O", "4e", 0, 0.6092, 0.25], ["O", "8f", 0.0024, 0.2603, 0.9527], ["O", "8f", 0.1292, 0.0152, 0.1293], ["O", "8f", 0.1399, 0.4313, 0.9713], ["O", "8f", 0.157, 0.3938, 0.3257], ["O", "8f", 0.2097, 0.0919, 0.4377], ["O", "8f", 0.2152, 0.2743, 0.8302]], "relaxed_in": "r²SCAN", "before_relaxation": {"source": "a calculated one from the Materials Project", "space_group": "C2/c", "cell": {"a": 9.285, "b": 11.834, "c": 9.571, "beta": 98.14}, "sites": [["Ba", "4e", 0, 0.1969, 0.25], ["S", "8f", 0.0963, 0.3278, 0.8828], ["S", "8f", 0.2432, 0.0454, 0.5765], ["O", "4e", 0, 0.6093, 0.25], ["O", "8f", 0.0022, 0.2612, 0.9538], ["O", "8f", 0.1289, 0.0142, 0.1295], ["O", "8f", 0.1401, 0.4318, 0.9714], ["O", "8f", 0.1567, 0.3945, 0.3236], ["O", "8f", 0.2113, 0.0933, 0.4389], ["O", "8f", 0.2149, 0.2745, 0.8308]]}}, "values": {"formation_energy_eV_per_atom": -1.611, "energy_above_hull_meV_per_atom": 0, "cohesive_energy_eV_per_atom": 4.43, "band_gap_eV": 5.73, "gap_is_direct": true, "least_direct_gap_eV": 5.73, "density_g_per_cm3": 2.99, "volume_Å3_per_atom": 14.6, "magnetic_order": "none", "dimensions_of_bonding": 3, "is_polar": false, "nearest_neighbours_Å": {"S–O": 1.43, "Ba–O": 2.76}, "neighbours": {"Ba": "10 O at 2.76 to 2.96 Å", "S1": "4 O (2 at 1.43, 1 at 1.52 and 1 at 1.63 Å)", "S2": "4 O (3 at 1.43 and 1 at 1.83 Å)", "O1": "2 S at 1.63 Å (125° apart)", "O2, O3, O5, O6 and O7": "1 S at 1.43 Å and 1 Ba at 2.76 to 2.96 Å", "O4": "2 S at 1.52 and 1.83 Å (125° apart)"}, "lowest_mixture_of_other_formulas": [{"formula": "BaS2O7", "space_group": "P-1", "share_of_atoms": 0.556, "formation_energy_eV_per_atom": -1.933, "structure_is_by_analogy": true}, {"formula": "SO3", "space_group": "P2_1/c", "share_of_atoms": 0.444, "formation_energy_eV_per_atom": -1.117, "structure_is_from": "the Materials Project"}], "energy_above_that_mixture_meV_per_atom": -40}, "notes_on_the_results": {"notes": ["Through its 10 O, Ba shares corners with 10 S. Through its 4 O, S1 shares corners with 2 Ba and 2 S (S–O–S 125°). Through its 4 O, S2 shares corners with 3 Ba and 1 S (S–O–S 125°).", "The relaxed crystal is itself among the listed phases, one from the Materials Project, and the Materials Project or the COD lists a sample in its space group.", "No moments survive from a start with parallel spins.", "The band gap is direct, at Γ. The valence bands are as high at a point near k = (0.44, 0, −0.04), to within 0.01 eV. Here k is in the reciprocal axes of the conventional cell."]}, "run_times": {"relaxation_and_ground_state": ["The learned potential PET-MAD, first guess at the structure, which DFT may not use (36 atoms): 13 s on 4 vCPUs (AMD EPYC).", "r²SCAN single point, 2 runs (36 atoms): 12 s (18 k-points, spin-polarised) and 12 s (75 k-points) on 16 vCPUs (AMD EPYC).", "r²SCAN relaxation (36 atoms, 18 k-points, 9 steps): 22 s on 16 vCPUs (AMD EPYC).", "r²SCAN single point with band energies, 2 runs (36 atoms, 18 k-points): 14 s (bands at 56 k-points) and 15 s (bands at 32 k-points) on 16 vCPUs (AMD EPYC).", "Together these used 21 vCPU-minutes."]}}